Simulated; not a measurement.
{"conductor": "TaAs (TaAs type)", "space_group": "I4_1md (109)", "shape": "a free-standing (001) film whose faces are the two unlike sides of one cut, with the upper ending in Ta", "atoms_in_the_bare_cut's_repeat": "Ta6As6", "nominal_thickness_nm_at_r²SCAN's_lattice": 1.76, "series": ["The (001) films of TaAs (TaAs type) whose faces are the two unlike sides of one cut, with the upper ending in Ta", "Conductors' bare films of about 1.8 nm in thickness"], "about": "The ballistic conductance counts the channels that are open along the current, with the atoms at rest. It's the most that this perfect periodic structure could pass, with ideal contacts, and isn't a resistivity: a real line conducts far less once it's longer than a mean free path, and roughness can scatter its surface's states most.", "method": "Plane-wave PAW DFT in VASP, in r²SCAN, PBEsol and RPBE, at 450 eV, with the datasets As and Ta_pv, about 15 Å of vacuum and no dipole correction. The structure is r²SCAN's, and in PBEsol and RPBE it's scaled evenly to that method's own bulk volume, without being relaxed again. The self-consistent run, which gives the work function, has a Gaussian smearing of 0.06 eV, and k-points that span 60 Å or more. In its fixed potential we took the bands and their slopes at 289 k-points in r²SCAN. Our own script then continued each level linearly across its cell of that mesh, found the chemical potential at 300 K, and averaged the number of open channels over the electrons' energies. The bulk's values are calculated likewise, along the same direction, with our tests' finer mesh and shorter step, which may still leave them a few per cent too high. The nominal thickness is that of a layer that holds the conductor's atoms at the bulk's mean volume for an atom. The excess energy is at 0 K, over as much of the bulk crystal as its atoms make. 1 fΩ m² is 10⁻¹⁵ Ω m², and one quantum is 77.5 µS.", "structure_found_by": "It's a flat cut through the crystal. It keeps r²SCAN's bulk lattice along its plane, in the shortest repeat. PBEsol relaxed all its atoms, both as cut and from a shaken start with no symmetry. The shaken one ended no lower, to within 5 meV, so r²SCAN then relaxed the other. Longer repeats and other packings weren't searched, so it needn't be the lowest form, and a real film might reconstruct or break up. r²SCAN's relaxation has 0.1 eV of smearing, and k-points that span 40 Å or more. With those it also tried a start with parallel moments and one with mixed signs. The cell is 0.134 eV lower with moments, so it was relaxed again with them, and the other methods start from those. Each method's final run also started from larger moments, whose state is taken, with no further relaxation, if it's over 3 meV lower. Another magnetic order may be lower still.", "tests": "Our sums gave free electrons' exact conductance within 1% in one, two and three dimensions, but they can miscount at a node or a small gap, usually upwards, unless the mesh there is very fine. Several metals' bulk conductances are within about 1% of those that a second code, our DFT code, gave by another method, and CoSi's and CuAl2's within 3%. A finer mesh moved most tested bulks' by at most about 1%. In seven films, of Cu, Ru, Mo, NiAl, MoP, CoSi and NbAs, a cutoff of 600 eV, 5 Å more vacuum, denser k-points or a finer mesh for the bands moved r²SCAN's conductance by at most 1.1%, its excess energy by 0.4% and its work function by 0.03 eV (0.7%). ", "lab_check": "The conductance hasn't been checked against measurements. The work functions missed our check, on 24 clean faces of ten elements, in films of 1.5 nm or more, against Derry, Kern and Worth's recommended values (as arXiv:1902.07811 quotes them). On average r²SCAN's were 0.28 eV (5.9%) off, PBEsol's 0.20 eV (4.2%) and RPBE's 0.41 eV (8.7%), mostly too low, where our mark was 5%. Their changes between faces were 38 to 43% off, against a mark of 35%, though about 89% had the right sign.", "doubts": ["Some of these results are doubtful; see the notes after them."], "results": {"r²SCAN": {"ballistic_conductance_along": {"[010]": {"in_quanta_of_2e2_over_h_per_nm_of_width": 5.29, "per_area_of_the_cross_section_per_fOhm_m2": 0.233, "the_bulk's_per_fOhm_m2": 0.0381, "over_the_bulk's": 6.12, "quanta_with_the_chemical_potential_shifted_by_eV": {"-0.2": 7.19, "-0.1": 6.09, "+0.1": 4.22, "+0.2": 3.77}, "percent_in_the_up_spin": 46, "conductivity_over_the_bulk's_if_all_states_had_one_lifetime": 4.25}, "[100]": {"in_quanta_of_2e2_over_h_per_nm_of_width": 5.52, "per_area_of_the_cross_section_per_fOhm_m2": 0.243, "the_bulk's_per_fOhm_m2": 0.0381, "over_the_bulk's": 6.39, "quanta_with_the_chemical_potential_shifted_by_eV": {"-0.2": 7.83, "-0.1": 6.44, "+0.1": 5.04, "+0.2": 4.68}, "percent_in_the_up_spin": 45, "conductivity_over_the_bulk's_if_all_states_had_one_lifetime": 4.91}}, "density_of_states_at_the_chemical_potential_per_eV_and_atom_of_the_conductor": 0.311, "the_bulk's_density_of_states": 0.0314, "mean_of_the_two_faces'_work_functions_eV": 4.67, "excess_energy_eV_per_atom": 0.273, "excess_energy_per_nominal_surface_J_m2": 2.21, "moments_in_the_atoms'_spheres_muB": {"least": -0.03, "most": 0.82, "sum": 0.87}}, "PBEsol": {"lengths_scaled_by": 0.994, "ballistic_conductance_along": {"[010]": {"in_quanta_of_2e2_over_h_per_nm_of_width": 7.65, "per_area_of_the_cross_section_per_fOhm_m2": 0.339, "the_bulk's_per_fOhm_m2": 0.0376, "over_the_bulk's": 9.02, "quanta_with_the_chemical_potential_shifted_by_eV": {"-0.2": 9.11, "-0.1": 8.78, "+0.1": 5.73, "+0.2": 4.26}, "percent_in_the_up_spin": 54, "conductivity_over_the_bulk's_if_all_states_had_one_lifetime": 6.01}, "[100]": {"in_quanta_of_2e2_over_h_per_nm_of_width": 8.15, "per_area_of_the_cross_section_per_fOhm_m2": 0.361, "the_bulk's_per_fOhm_m2": 0.0376, "over_the_bulk's": 9.61, "quanta_with_the_chemical_potential_shifted_by_eV": {"-0.2": 9.72, "-0.1": 9.81, "+0.1": 6.53, "+0.2": 5.6}, "percent_in_the_up_spin": 51, "conductivity_over_the_bulk's_if_all_states_had_one_lifetime": 6.64}}, "density_of_states_at_the_chemical_potential_per_eV_and_atom_of_the_conductor": 0.431, "the_bulk's_density_of_states": 0.0321, "mean_of_the_two_faces'_work_functions_eV": 4.64, "excess_energy_eV_per_atom": 0.292, "excess_energy_per_nominal_surface_J_m2": 2.4, "moments_in_the_atoms'_spheres_muB": {"least": 0.0, "most": 0.51, "sum": 0.55}}, "RPBE": {"lengths_scaled_by": 1.0099, "ballistic_conductance_along": {"[010]": {"in_quanta_of_2e2_over_h_per_nm_of_width": 6.03, "per_area_of_the_cross_section_per_fOhm_m2": 0.263, "the_bulk's_per_fOhm_m2": 0.0378, "over_the_bulk's": 6.97, "quanta_with_the_chemical_potential_shifted_by_eV": {"-0.2": 8.41, "-0.1": 7.26, "+0.1": 4.46, "+0.2": 3.74}, "percent_in_the_up_spin": 48, "conductivity_over_the_bulk's_if_all_states_had_one_lifetime": 4.77}, "[100]": {"in_quanta_of_2e2_over_h_per_nm_of_width": 6.74, "per_area_of_the_cross_section_per_fOhm_m2": 0.294, "the_bulk's_per_fOhm_m2": 0.0378, "over_the_bulk's": 7.79, "quanta_with_the_chemical_potential_shifted_by_eV": {"-0.2": 8.93, "-0.1": 8.15, "+0.1": 5.26, "+0.2": 4.85}, "percent_in_the_up_spin": 45, "conductivity_over_the_bulk's_if_all_states_had_one_lifetime": 5.45}}, "density_of_states_at_the_chemical_potential_per_eV_and_atom_of_the_conductor": 0.424, "the_bulk's_density_of_states": 0.0355, "mean_of_the_two_faces'_work_functions_eV": 4.46, "excess_energy_eV_per_atom": 0.241, "excess_energy_per_nominal_surface_J_m2": 1.91, "moments_in_the_atoms'_spheres_muB": {"least": -0.01, "most": 0.7, "sum": 0.74}}, "PBEsol+SOC": {"no_result": "It's magnetic in PBEsol, and we added spin–orbit coupling only where there are no moments."}}, "agreement_on_the_conductance_per_area": {"[010]": {"range_across_methods_as_percent_of_their_mean": 38, "it_is": "above the bulk's in every method"}, "[100]": {"range_across_methods_as_percent_of_their_mean": 39, "it_is": "above the bulk's in every method"}}, "inside_the_film": {"about": "In r²SCAN. The shares of the conductance along [010] weigh each state by its projections on the atoms' spheres, which favour d orbitals.", "layers": 12, "spacings_of_the_top_layers_in_the_bulk_and_here_A": [[0.968, 0.747], [1.962, 1.996], [0.968, 0.978]], "percent_of_the_conductance_by_layer_from_the_top": [["Ta", 23.9], ["As", 2.5], ["Ta", 14.9], ["As", 1.9], ["Ta", 11.1], ["As", 2.1], ["Ta", 10.0], ["As", 1.6], ["Ta", 8.3], ["As", 2.3], ["Ta", 9.6], ["As", 11.8]]}, "structure_in_r²SCAN": {"repeat_A": [[3.4446, 0.0, 0.0], [0.0, 3.4446, 0.0]], "currents'_directions": {"[010]": [1.0, 0.0, 0.0], "[100]": [0.0, -1.0, 0.0]}, "atoms_A": [["As", 1.722, 0.0, 7.401], ["Ta", 0.0, 1.722, 8.451], ["As", 1.722, 1.722, 10.413], ["Ta", 0.0, 0.0, 11.407], ["As", 0.0, 1.722, 13.367], ["Ta", 1.722, 0.0, 14.345], ["As", 0.0, 0.0, 16.306], ["Ta", 1.722, 1.722, 17.278], ["As", 1.722, 0.0, 19.239], ["Ta", 0.0, 1.722, 20.217], ["As", 1.722, 1.722, 22.214], ["Ta", 0.0, 0.0, 22.961]], "their_moments_muB": [0.0, 0.0, 0.0, 0.0, 0.0, 0.01, 0.0, 0.03, 0.0, 0.03, -0.03, 0.82]}, "notes_on_the_results": {"doubts": ["It has moments in r²SCAN, unlike the bulk in these runs. r²SCAN tends to overestimate a metal's moments, so they may be too large or spurious."]}, "run_times": ["r²SCAN relaxation of a bulk crystal, in VASP, 2 runs (4 atoms): 40 to 210 s each on 16 vCPUs (AMD EPYC, Intel Xeon).", "r²SCAN bands of a bulk crystal, in VASP (4 atoms): 4,502 s on 32 vCPUs (Intel Xeon).", "PBEsol relaxation of a bulk crystal, in VASP, 2 runs (4 atoms): 20 to 116 s each on 16 vCPUs (AMD EPYC).", "PBEsol bands of a bulk crystal, in VASP (4 atoms): 2,964 s on 32 vCPUs (AMD EPYC).", "RPBE relaxation of a bulk crystal, in VASP, 2 runs (4 atoms): 23 to 119 s each on 16 vCPUs (AMD EPYC).", "RPBE bands of a bulk crystal, in VASP (4 atoms): 3,345 s on 32 vCPUs (AMD EPYC).", "PBEsol bands with spin–orbit coupling of a bulk crystal, in VASP (4 atoms): 20,873 s on 32 vCPUs (Intel Xeon).", "PBEsol relaxation of a film, in VASP, 2 runs (12 atoms): 430 to 583 s each on 16 vCPUs (AMD EPYC).", "r²SCAN relaxation of a film, in VASP, 2 runs (12 atoms): 1,088 to 1,362 s each on 16 vCPUs (AMD EPYC, Intel Xeon).", "r²SCAN single point of a film, in VASP, 3 runs (12 atoms): 674 to 1,706 s each on 16 vCPUs (AMD EPYC).", "r²SCAN bands of a film, in VASP (12 atoms): 5,127 s on 16 vCPUs (Intel Xeon).", "r²SCAN single point of a bulk crystal, in VASP (4 atoms): 140 s on 16 vCPUs (AMD EPYC).", "PBEsol bands of a film, in VASP (12 atoms): 1,876 s on 16 vCPUs (AMD EPYC).", "PBEsol single point of a film, in VASP (12 atoms): 456 s on 16 vCPUs (Intel Xeon).", "PBEsol single point of a bulk crystal, in VASP (4 atoms): 45 s on 16 vCPUs (Intel Xeon).", "RPBE bands of a film, in VASP (12 atoms): 2,341 s on 16 vCPUs (AMD EPYC).", "RPBE single point of a film, in VASP (12 atoms): 821 s on 16 vCPUs (AMD EPYC).", "RPBE single point of a bulk crystal, in VASP (4 atoms): 52 s on 16 vCPUs (AMD EPYC)."]}